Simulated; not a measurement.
{"formula": "ScZr2AuN", "space_group": "P4/mmm", "property": "orbital make-up of the electronic states", "method": {"name": "r²SCAN, with Löwdin's projections of the states", "program": "our DFT code", "known_error": "In our tests on 61 crystals, our DFT code and VASP agreed within 0.05 eV on a centre and 1 point on a share nine times in ten, but another choice of orbitals often changes a share by 10 to 60% of itself, and typically moves a centre by 0.1 eV, or by 0.3 for an early metal's d and 0.7 for a metal's p."}, "notes": ["Our DFT code projects the states on free atoms' orbitals, made orthogonal by Löwdin's method, and our own script averages over energy, so counts and shares are approximate.", "A shell's centre is the mean energy of the middle 80% of its filled states, over all its element's atoms, and its marks are the means around their 10% and 90% points. Its count includes its share of the bonds, so a formally empty shell has one too.", "What a shell has below the lowest energy that is counted, as in the 2s bands of N, O and F, is left out, so its count can be short.", "Energies are from the Fermi level, and states are counted down to −12 eV. A shell may have gaps between its marks, so its centre is a mean and needn't be a level. Weight in a distant band can pull a mark far out, and the centre too.", "Densities of states are of both spins, and are converged to about 5%, except beside narrow peaks and in dips. Those at the Fermi level are averaged over about 0.1 eV, so beside a steep edge they take in its tail.", "The rest of the states lies in shells that aren't named, such as most elements' outer s, or in no orbital, as between the atoms. Most metals' empty p shells aren't projected on, so their neighbours' counts and shares take in part of that weight.", "The d shell of Sc is wide enough to take in part of the neighbours' states, so its weight in the filled states and at the Fermi level can be too high.", "These states are calculated without spin–orbit coupling, which would split Au 5d."], "values": {"filled_shells": {"Sc 3d": {"electrons_per_atom": 1.8, "centre_eV": -2.23, "lower_mark_eV": -5.5, "upper_mark_eV": -0.5}, "Zr 4d": {"electrons_per_atom": 2.9, "centre_eV": -2.36, "lower_mark_eV": -5.6, "upper_mark_eV": -0.5}, "Au 5d": {"electrons_per_atom": 9.5, "centre_eV": -4.84, "lower_mark_eV": -5.3, "upper_mark_eV": -4.2}, "N 2p": {"electrons_per_atom": 4.1, "centre_eV": -4.95, "lower_mark_eV": -6.3, "upper_mark_eV": -3.7}}, "states_at_the_fermi_level_per_eV_per_atom": 0.31, "mean_states_per_eV_per_atom_in_ranges_from_the_fermi_level": {"−1.5 to 0 eV": 0.7, "−0.3 to 0 eV": 0.32, "0 to 0.3 eV": 0.42, "0 to 1.5 eV": 0.73}, "shares_at_the_fermi_level_percent": {"Zr 4d": 65, "Sc 3d": 21, "Au 5d": 6, "N 2p": 2, "the rest": 6}, "states_at_the_fermi_level_per_eV_per_atom_of_its_element": {"Sc 3d": 0.32, "Zr 4d": 0.51, "Au 5d": 0.098, "N 2p": 0.037}}, "structure": {"cell": {"a": 4.438, "c": 4.38}, "sites": [["Sc", "1a", 0, 0, 0], ["Zr", "2e", 0, 0.5, 0.5], ["Au", "1c", 0.5, 0.5, 0], ["N", "1b", 0, 0, 0.5]], "relaxed_in": "r²SCAN", "starting_structure": "a calculated one from the Alexandria database"}, "ground_state": {"method": "r²SCAN", "program": "our DFT code", "energy_above_hull_meV_per_atom": 42, "magnetic_order": "none"}, "notes_on_the_results": {"notes": ["Within 1.5 eV of the Fermi level the density of states, per eV and atom and averaged over about 0.1 eV, is highest (1.13) at +1.20 eV. Within 1.5 eV of the Fermi level it is lowest (0.30) at −0.05 eV."]}, "run_times": {"this_property": ["Our DFT code, r²SCAN single point with density of states (5 atoms, 8×8×8 k-mesh, 15×15×15 k-mesh for the density of states): 47 s on 4 vCPUs (Intel Xeon)."]}}